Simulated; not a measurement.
{"formula": "CuGa5S8", "space_group": "C2", "property": "second-order optical susceptibility", "method": {"name": "r²SCAN perturbation theory to third order, for the electrons at low frequency with the ions held", "program": "The DFT code, with our own scripts for the figures over directions", "known_error": "In our tests on CdTe, ZnGeP₂, GaAs and ZnO, whose gaps in r²SCAN are under 1.5 eV, the largest entries were 1.2, 1.2, 1.35 and 3.2 times those measured with infrared light (ZnO's by Zu et al., arXiv:2304.14532), and a smaller entry was far rougher."}, "notes": ["The response has local fields but no excitons, and keeps r²SCAN's own gap, which is about 1.2 eV on its k-mesh, though a mesh can miss the band edges.", "d is half of χ⁽²⁾, in Voigt's notation with x, y and z along a, b and c. Symmetry, and Kleinman's at low frequency, gives the entries that aren't listed, and all change sign in the inverted crystal.", "A powder's d is Kurtz and Perry's root mean square over orientations, which ignores phase matching. The largest d is a size, without its sign.", "Copper's filled 3d levels lie too high in r²SCAN, which often makes the gap far too narrow, so the electrons' response may be several times too large.", "The remaining notes are on the crystal's structure and ground state.", "r²SCAN puts Cu's and Ag's filled d levels too high, so such a compound's gap is typically 0.6 to 1.1 eV too narrow, and can close."], "values": {"powder_d_pm_per_V": 14.3, "largest_d_with_pump_and_harmonic_polarised_alike_pm_per_V": 20.7, "light_polarised_for_that_d": "at θ = 83° from z and φ = 38° from x", "d_pm_per_V": {"d16": 16.2, "d23": -15.5, "d22": 5.25, "d14": 5.12}, "refractive_indices_for_light_polarised": {"at θ = 7° from z and φ = 180° from x": 2.471, "along b": 2.485, "at θ = 83° from z and φ = 0° from x": 2.486}, "miller_ratio_pm_per_V": 0.104}, "structure": {"cell": {"a": 7.456, "b": 10.42, "c": 7.452, "beta": 90.22}, "sites": [["Cu", "2a", 0, 0, 0], ["Ga", "2a", 0, 0.5124, 0], ["Ga", "2b", 0, 0.5002, 0.5], ["Ga", "2b", 0, 0.9876, 0.5], ["Ga", "4c", 0.2368, 0.7505, 0.2433], ["S", "4c", 0.0011, 0.3717, 0.2482], ["S", "4c", 0.012, 0.8708, 0.7521], ["S", "4c", 0.2472, 0.1271, 0.4948], ["S", "4c", 0.2471, 0.1297, 0.006]], "relaxed_in": "r²SCAN", "starting_structure": "a guess, made by putting other elements into another crystal's structure, and relaxing or resizing it with learned potentials"}, "ground_state": {"method": "r²SCAN", "program": "dft", "energy_above_hull_meV_per_atom": 0, "magnetic_order": "none"}, "notes_on_the_results": {"notes": ["Miller's ratio is the powder's d over the cube of the mean linear susceptibility. The run bounds its own numerical error at 0.03 pm/V in an entry of d."]}, "run_times": {"this_property": ["r²SCAN DFPT Raman tensors and χ⁽²⁾ with their ground state (14 atoms, 48 k-points, 294-point k-mesh for the density and further k-points of its own for the field's response): 9.9 min on 16 vCPUs (Intel Xeon)."]}}